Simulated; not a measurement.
{"material": "amorphous B₁O₀.₆N₀.₆ on GaN", "family": "amorphous insulators on GaN and silicon carbide", "design": {"channel": "GaN", "host": "B", "guest": null, "share": 0.2, "nitrogen": 0.5}, "what": "one cell of amorphous B₁O₀.₆N₀.₆", "formula": "B65N39O39", "method": "Quenched from the melt with the learned potential PET-MAD, which also gave the vibrations, and relaxed with its cell in r²SCAN (our DFT code). The gap with vibrations is from one snapshot, so its difference from the gap at rest is noisy. A gap is at Γ. It passes over one filled level for every 20 anions, and up to as many empty ones that are spread over fewer than ten atoms. The optical permittivity is from r²SCAN in VASP.", "check_against_measurements": {"summary": "Barriers for holes were compared with 18 photoemission values from three groups, mostly of simple oxides on GaN. A change of insulator within one group's values was 0.63 eV off, against 1.03 eV for predicting no change, but among the metal oxides alone it was hardly better than predicting no change. Barriers for electrons failed the same check (1.6 eV off, no better than no change), and oxynitrides, the interface's own dipole and the other properties are unchecked.", "properties": {"barrier for holes": {"bar": "missed, with an error in a change of 0.63 eV, where 0.5 was allowed and predicting no change gives 1.03", "least_change_taken_as_resolved": "0.65 eV"}}, "failed": {"barrier for electrons": "an error in a change of 1.63 eV, against a bar of 0.50 and 1.60 for predicting no change"}}, "known_limit": "Against 12 measured cases on GaN and SiC, ten of this method's conduction edges were within about 0.8 eV, as often high as low. MgO's was about 3 eV too low, and that of an oxide of Al and Ti 1.5 eV too high. So a change in the barrier for electrons between insulators was no better than predicting none.", "caveats": ["By our own rule, a cell is partly crystallised if its cations' strongest Bragg peak is over half a perfect crystal's. Glassy ones have 0.15 to 0.4 of it, and some lie between.", "The hybrid's gaps of these glasses can miss those of real films by about 2 eV either way. Silica's is 9.9 eV against a measured 8.9 (Afanas'ev and Stesmans, 2000), and MgO's barriers on GaN are 2.3 eV for holes and 0.1 for electrons, against a measured 1.2 and 2.8 (Supardan and colleagues, 2019)."], "quench_ps": 14.4, "partly_crystallised": false, "density_g_cm3": 1.755, "optical_permittivity_zz": 2.563, "gap_ev": {"r2scan": 4.567, "hse06": 5.436, "dielectric_dependent_pbe0": 7.486, "dielectric_dependent_pbe0_with_vibrations": 7.165}, "cations": {"B": {"anions_around": 2.908, "median_bond_angstrom": 1.414}}, "largest_force_left_ev_angstrom": 0.036, "structure_from_learned_potential": {"lattice_angstrom": [[12.083, 0.0, 0.0], [0.0, 12.083, 0.0], [0.0, 0.0, 12.083]], "sites_fractional": [["N", 0.3374, 0.2592, 0.6295], ["B", 0.0248, 0.7541, 0.1947], ["O", 0.6441, 0.9834, 0.2095], ["N", 0.2017, 0.6543, 0.9816], ["O", 0.4986, 0.7449, 0.9265], ["O", 0.7047, 0.7933, 0.6676], ["N", 0.8278, 0.9061, 0.5368], ["B", 0.2433, 0.3014, 0.6738], ["N", 0.3101, 0.9573, 0.8175], ["O", 0.8124, 0.6504, 0.7463], ["O", 0.2122, 0.5253, 0.1394], ["O", 0.7645, 0.3062, 0.7716], ["O", 0.4622, 0.7051, 0.2777], ["B", 0.8143, 0.8823, 0.016], ["N", 0.3888, 0.9496, 0.3677], ["O", 0.6345, 0.2692, 0.3679], ["B", 0.8517, 0.3216, 0.6993], ["O", 0.2011, 0.0026, 0.4301], ["B", 0.3284, 0.2622, 0.9058], ["N", 0.8489, 0.5742, 0.3476], ["O", 0.6556, 0.6171, 0.3728], ["B", 0.1784, 0.8608, 0.2092], ["B", 0.2922, 0.0633, 0.8741], ["N", 0.439, 0.5698, 0.4312], ["O", 0.883, 0.4321, 0.0846], ["B", 0.3727, 0.477, 0.3937], ["B", 0.6888, 0.2403, 0.2717], ["B", 0.2168, 0.4459, 0.5001], ["B", 0.6622, 0.6069, 0.4849], ["B", 0.7508, 0.4621, 0.6042], ["N", 0.2391, 0.0597, 0.9806], ["B", 0.4711, 0.6336, 0.5253], ["B", 0.0194, 0.7315, 0.7597], ["B", 0.6746, 0.3732, 0.7579], ["O", 0.9804, 0.8459, 0.2467], ["N", 0.8598, 0.5527, 0.9316], ["N", 0.3231, 0.3934, 0.4656], ["O", 0.1314, 0.3107, 0.2578], ["B", 0.4418, 0.0405, 0.3561], ["N", 0.0028, 0.0641, 0.746], ["N", 0.9123, 0.8951, 0.9642], ["B", 0.195, 0.1152, 0.4259], ["B", 0.1595, 0.5622, 0.0471], ["B", 0.534, 0.2312, 0.401], ["B", 0.381, 0.3077, 0.5286], ["B", 0.0166, 0.9559, 0.7011], ["B", 0.3813, 0.4591, 0.9588], ["O", 0.4086, 0.0697, 0.676], ["O", 0.5799, 0.6453, 0.5522], ["N", 0.5951, 0.3835, 0.8501], ["O", 0.9657, 0.6564, 0.1998], ["B", 0.1833, 0.7586, 0.0362], ["B", 0.9525, 0.5876, 0.2885], ["O", 0.7443, 0.1447, 0.26], ["B", 0.9243, 0.9713, 0.5299], ["B", 0.9682, 0.8763, 0.8762], ["B", 0.6382, 0.8907, 0.1404], ["O", 0.0296, 0.6778, 0.6616], ["B", 0.0401, 0.4949, 0.4383], ["N", 0.9688, 0.5521, 0.5151], ["N", 0.1769, 0.9648, 0.1506], ["B", 0.2328, 0.2641, 0.2785], ["B", 0.097, 0.2685, 0.1581], ["B", 0.6385, 0.4151, 0.9454], ["O", 0.6609, 0.4448, 0.6727], ["O", 0.4939, 0.7889, 0.7332], ["O", 0.3584, 0.8839, 0.6356], ["B", 0.9878, 0.1686, 0.735], ["O", 0.0406, 0.5287, 0.3293], ["O", 0.0451, 0.3338, 0.0855], ["N", 0.1064, 0.1766, 0.4747], ["O", 0.701, 0.5138, 0.2176], ["B", 0.2184, 0.1583, 0.0411], ["B", 0.215, 0.9604, 0.0376], ["B", 0.8132, 0.4837, 0.0114], ["B", 0.4089, 0.788, 0.6589], ["N", 0.2161, 0.5548, 0.5463], ["O", 0.0146, 0.4821, 0.7038], ["B", 0.5373, 0.737, 0.8209], ["B", 0.8701, 0.6266, 0.8391], ["O", 0.2981, 0.7462, 0.833], ["B", 0.491, 0.7326, 0.1718], ["N", 0.4757, 0.1475, 0.3307], ["B", 0.3941, 0.1792, 0.7223], ["B", 0.3371, 0.3181, 0.1017], ["B", 0.0479, 0.371, 0.7125], ["B", 0.2922, 0.6253, 0.5703], ["O", 0.0173, 0.9394, 0.5895], ["N", 0.3263, 0.1696, 0.8309], ["N", 0.1104, 0.4004, 0.4699], ["N", 0.3639, 0.5127, 0.2752], ["B", 0.4868, 0.3295, 0.8222], ["B", 0.0672, 0.2916, 0.4596], ["B", 0.4258, 0.6079, 0.3177], ["B", 0.2788, 0.8538, 0.8735], ["O", 0.2218, 0.8489, 0.3118], ["N", 0.2851, 0.2538, 0.0167], ["N", 0.3354, 0.2785, 0.2157], ["B", 0.8612, 0.564, 0.4672], ["B", 0.2727, 0.9344, 0.3717], ["O", 0.0099, 0.0446, 0.2363], ["O", 0.9213, 0.0679, 0.4699], ["B", 0.7408, 0.0325, 0.2421], ["N", 0.7588, 0.5539, 0.5312], ["B", 0.7697, 0.8479, 0.6012], ["N", 0.1578, 0.3437, 0.7188], ["N", 0.3735, 0.4303, 0.075], ["B", 0.6933, 0.4221, 0.1549], ["B", 0.2911, 0.6539, 0.9033], ["O", 0.4962, 0.243, 0.7528], ["N", 0.3851, 0.6875, 0.5921], ["N", 0.1332, 0.7657, 0.1461], ["N", 0.1335, 0.16, 0.1251], ["O", 0.485, 0.2755, 0.4909], ["B", 0.1057, 0.056, 0.1755], ["N", 0.3905, 0.3636, 0.8817], ["B", 0.7365, 0.5691, 0.3095], ["N", 0.0188, 0.854, 0.7755], ["O", 0.837, 0.3891, 0.6109], ["B", 0.9799, 0.5822, 0.9406], ["B", 0.9419, 0.9533, 0.2463], ["N", 0.2291, 0.8561, 0.9832], ["N", 0.2658, 0.1787, 0.3538], ["N", 0.9622, 0.2811, 0.7228], ["B", 0.3196, 0.4955, 0.1653], ["B", 0.9877, 0.1568, 0.4637], ["B", 0.4534, 0.6576, 0.9813], ["N", 0.982, 0.6676, 0.8565], ["O", 0.9533, 0.2665, 0.4456], ["O", 0.6342, 0.6783, 0.8106], ["O", 0.6889, 0.3155, 0.185], ["O", 0.4567, 0.6553, 0.0936], ["O", 0.5444, 0.8269, 0.151], ["N", 0.3858, 0.5764, 0.9184], ["B", 0.9953, 0.4304, 0.0667], ["N", 0.0509, 0.5235, 0.0149], ["B", 0.7145, 0.7057, 0.7393], ["B", 0.009, 0.5678, 0.6299], ["B", 0.3622, 0.9734, 0.7088], ["N", 0.6969, 0.4494, 0.032], ["B", 0.3695, 0.1946, 0.2954], ["N", 0.7213, 0.8683, 0.0632], ["O", 0.8316, 0.9678, 0.2584]]}, "structure_after_r2scan": {"lattice_angstrom": [[13.04, -0.176, -0.147], [-0.176, 11.407, 0.014], [-0.147, 0.014, 11.918]], "sites_fractional": [["N", 0.3287, 0.27, 0.6189], ["B", 0.0035, 0.7499, 0.1636], ["O", 0.6643, 0.9956, 0.2189], ["N", 0.1867, 0.6381, 0.9524], ["O", 0.4882, 0.7707, 0.925], ["O", 0.7113, 0.8138, 0.6866], ["N", 0.8488, 0.8916, 0.5515], ["B", 0.2342, 0.2901, 0.6611], ["N", 0.2958, 0.9637, 0.8007], ["O", 0.7974, 0.6621, 0.7791], ["O", 0.2137, 0.5279, 0.1255], ["O", 0.7728, 0.3044, 0.7882], ["O", 0.4959, 0.7025, 0.277], ["B", 0.7923, 0.8688, 0.0241], ["N", 0.3545, 0.9151, 0.3469], ["O", 0.6166, 0.2285, 0.3877], ["B", 0.8633, 0.3487, 0.7429], ["O", 0.1825, 0.9891, 0.3896], ["B", 0.3513, 0.2668, 0.9143], ["N", 0.8484, 0.584, 0.3537], ["O", 0.6649, 0.5995, 0.3757], ["B", 0.1453, 0.8505, 0.1741], ["B", 0.285, 0.0729, 0.8627], ["N", 0.4547, 0.5511, 0.424], ["O", 0.888, 0.4073, 0.0984], ["B", 0.3663, 0.4847, 0.3794], ["B", 0.681, 0.2296, 0.2989], ["B", 0.2138, 0.4514, 0.4725], ["B", 0.6728, 0.5997, 0.4896], ["B", 0.7667, 0.4865, 0.6339], ["N", 0.2294, 0.0706, 0.9657], ["B", 0.4885, 0.6178, 0.521], ["B", 0.0063, 0.7241, 0.7695], ["B", 0.6853, 0.3657, 0.7651], ["O", 0.9817, 0.8536, 0.2201], ["N", 0.8634, 0.5215, 0.9357], ["N", 0.3059, 0.3827, 0.4265], ["O", 0.1856, 0.3425, 0.2619], ["B", 0.4172, 0.0041, 0.3478], ["N", 0.986, 0.0659, 0.7734], ["N", 0.8811, 0.8754, 0.9694], ["B", 0.1935, 0.1089, 0.4007], ["B", 0.1522, 0.5509, 0.0352], ["B", 0.515, 0.2032, 0.4015], ["B", 0.3659, 0.2994, 0.5098], ["B", 0.0063, 0.9574, 0.7226], ["B", 0.39, 0.4716, 0.9672], ["O", 0.4035, 0.0768, 0.6685], ["O", 0.5904, 0.6318, 0.5514], ["N", 0.6059, 0.3727, 0.8512], ["O", 0.9409, 0.6537, 0.1861], ["B", 0.1566, 0.7483, 0.0001], ["B", 0.9388, 0.5934, 0.2857], ["O", 0.7602, 0.1554, 0.2897], ["B", 0.9395, 0.9606, 0.5377], ["B", 0.9436, 0.8685, 0.8887], ["B", 0.6383, 0.9017, 0.149], ["O", 0.0195, 0.6817, 0.6653], ["B", 0.0336, 0.5007, 0.4346], ["N", 0.9664, 0.5473, 0.5166], ["N", 0.1494, 0.9634, 0.1211], ["B", 0.2742, 0.3005, 0.3158], ["B", 0.1314, 0.2855, 0.1811], ["B", 0.6506, 0.3935, 0.9516], ["O", 0.6764, 0.4377, 0.6745], ["O", 0.5033, 0.7935, 0.7269], ["O", 0.3638, 0.8771, 0.6312], ["B", 0.9768, 0.1768, 0.7657], ["O", 0.025, 0.54, 0.3255], ["O", 0.0407, 0.3319, 0.1492], ["N", 0.11, 0.1731, 0.4449], ["O", 0.7232, 0.5191, 0.21], ["B", 0.2355, 0.166, 0.0445], ["B", 0.1913, 0.9637, 0.0117], ["B", 0.822, 0.4534, 0.0215], ["B", 0.4229, 0.7852, 0.6524], ["N", 0.2389, 0.5611, 0.5202], ["O", 0.0539, 0.4813, 0.694], ["B", 0.5385, 0.7581, 0.8274], ["B", 0.864, 0.6145, 0.8535], ["O", 0.2911, 0.7448, 0.8178], ["B", 0.4876, 0.7567, 0.1745], ["N", 0.4625, 0.113, 0.3303], ["B", 0.391, 0.1914, 0.7167], ["B", 0.3599, 0.3234, 0.1186], ["B", 0.0565, 0.3627, 0.7131], ["B", 0.3153, 0.6261, 0.5539], ["O", 0.0227, 0.9482, 0.6103], ["N", 0.3332, 0.1815, 0.8276], ["N", 0.1098, 0.4101, 0.459], ["N", 0.3527, 0.5413, 0.2712], ["B", 0.495, 0.3392, 0.821], ["B", 0.0717, 0.292, 0.4546], ["B", 0.4417, 0.6086, 0.3137], ["B", 0.2619, 0.8547, 0.8531], ["O", 0.1954, 0.8261, 0.2716], ["N", 0.3177, 0.2502, 0.0285], ["N", 0.3672, 0.2851, 0.2335], ["B", 0.8641, 0.5707, 0.4743], ["B", 0.2464, 0.9112, 0.3386], ["O", 0.0117, 0.0639, 0.2132], ["O", 0.9425, 0.047, 0.4576], ["B", 0.7588, 0.0431, 0.2483], ["N", 0.7699, 0.5655, 0.5417], ["B", 0.7834, 0.8509, 0.619], ["N", 0.1452, 0.3003, 0.7032], ["N", 0.377, 0.446, 0.0835], ["B", 0.699, 0.4137, 0.1652], ["B", 0.2818, 0.6501, 0.892], ["O", 0.4876, 0.2586, 0.7393], ["N", 0.4091, 0.6773, 0.5845], ["N", 0.0982, 0.7536, 0.1041], ["N", 0.1585, 0.1751, 0.1297], ["O", 0.4612, 0.2672, 0.476], ["B", 0.1043, 0.0681, 0.158], ["N", 0.4142, 0.3735, 0.8925], ["B", 0.7452, 0.5697, 0.312], ["N", 1.0, 0.8501, 0.7936], ["O", 0.8567, 0.4501, 0.6822], ["B", 0.9759, 0.5549, 0.9421], ["B", 0.947, 0.967, 0.2245], ["N", 0.2023, 0.8548, 0.954], ["N", 0.277, 0.1745, 0.3561], ["N", 0.9621, 0.2973, 0.7539], ["B", 0.3144, 0.5147, 0.1589], ["B", 0.0017, 0.1459, 0.4559], ["B", 0.4339, 0.6881, 0.9818], ["N", 0.972, 0.6466, 0.8588], ["O", 0.9662, 0.2612, 0.4662], ["O", 0.6339, 0.7096, 0.8369], ["O", 0.6691, 0.3159, 0.218], ["O", 0.4258, 0.6979, 0.0954], ["O", 0.5388, 0.8582, 0.1568], ["N", 0.3774, 0.5915, 0.9224], ["B", 0.9946, 0.4154, 0.0917], ["N", 0.0464, 0.5026, 0.02], ["B", 0.7125, 0.7273, 0.768], ["B", 0.0112, 0.5654, 0.6297], ["B", 0.3565, 0.9754, 0.6999], ["N", 0.7117, 0.4176, 0.0397], ["B", 0.3689, 0.1767, 0.2941], ["N", 0.7058, 0.8577, 0.0715], ["O", 0.8449, 0.9798, 0.2385]]}, "run_times": ["r²SCAN and HSE06 on the channel's crystal in our DFT code (4 atoms): 11 s on 16 vCPUs (Intel Xeon).", "melt, quench and vibrations of the glass with PET-MAD, 6 runs (143 atoms): 3,389 to 4,560 s each on 4 vCPUs (AMD EPYC).", "r²SCAN relaxation of the glass in our DFT code, 6 runs (143 atoms): 222 to 706 s each on 16 vCPUs (AMD EPYC).", "levels of the glass in our DFT code, once with HSE06 and twice with dielectric-dependent PBE0, 6 runs (143 atoms): 237 to 457 s each on 16 vCPUs (AMD EPYC, Intel Xeon).", "melt and quench of the insulator on the channel with PET-MAD, 10 runs (327 atoms): 927 to 4,980 s each on 16 vCPUs (AMD EPYC, Intel Xeon).", "r²SCAN relaxation of the stack in our DFT code, 10 runs (417 atoms): 541 to 2,283 s each on 16 vCPUs (AMD EPYC, Intel Xeon)."]}